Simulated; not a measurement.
{"formula": "GdMgPd", "space_group": "P-62m", "property": "magnetic moments under pressure", "method": {"name": "r²SCAN, from cells of slightly less and more volume with the shape and atoms relaxed, at 0 K", "program": "dft", "known_error": "In our tests of r²SCAN on three strongly magnetic metals, the net moment's fall with pressure was within 12% of the measured one in two of them, but three times too small in YFe₂, and in 29 crystals whose d ln m/d ln V was 1 or more, another meta-GGA found no magnetic order in half, and typically differed by a factor of two in the rest."}, "notes": ["The remaining notes are on the crystal's structure and ground state.", "r²SCAN can choose the wrong magnetic order in a metal."], "caution": "The crystal's structure or ground state is in some doubt; see the notes after the results.", "values": {"log_moment_slope_with_log_volume": 0.04, "hydrostatic_bulk_modulus_GPa": 73.4}, "structure": {"cell": {"a": 7.497, "c": 4.071}, "sites": [["Gd", "3f", 0.4144, 0, 0], ["Mg", "3g", 0.7587, 0, 0.5], ["Pd", "1a", 0, 0, 0], ["Pd", "2d", "1/3", "2/3", 0.5]], "relaxed_in": "r²SCAN", "starting_structure": "a measured one from the Crystallography Open Database"}, "ground_state": {"method": "r²SCAN", "program": "dft", "energy_above_hull_meV_per_atom": 0, "magnetic_order": "ferromagnetic", "kind_of_order_is_decided_in_this_method": false}, "notes_on_the_results": {"notes": ["With 2% less and more volume (steps of 0.02 in ln V), and the shape and atoms relaxed, in the same magnetic order, the pressure changes by +1.53 and −1.41 GPa, which is a bulk modulus of 73.4 GPa. Each 1% of volume changes a by 0.34% and c by 0.31%.", "The integral of the spin density's size, which is 2.57 μB per atom, changes by −0.08% when squeezed and by +0.07% when stretched, so d ln m/d ln V is 0.04. The net moment changes by −0.003 and +0.003 μB per formula unit.", "The remaining notes are on the crystal's structure and ground state.", "The magnetic order is undecided, since the lowest states are too close to rank with confidence."]}, "run_times": {"this_property": ["r²SCAN relaxation in a fixed cell, 5 runs (9 atoms, 588 k-points, spin-polarised): from 27 s (1 step) to 53 s (3 steps) on 16 vCPUs (AMD EPYC), summing to 3.4 min."]}}